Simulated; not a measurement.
{"formula": "NaS2", "space_group": "I-42d", "property": "point defect", "of": {"defect": "Se on S's site", "site": ["S", "16e", 0.0325, 0.2531, 0.2968]}, "method": {"name": "HSE06 supercell at one k-point, with the atoms held where r²SCAN left them after a search in PBEsol, and corrected for its size", "program": "VASP 6.6.1, with our DFT code for the band gap and the permittivities, and pydefect 0.10.1 for the correction"}, "notes": ["An electron that might trap itself beside it wasn't sought.", "The remaining notes are on the crystal's structure and ground state.", "The gap in r²SCAN is typically 20 to 30% too narrow, by our tests."], "caution": "Some of these results are doubtful; see the notes after them.", "values": {"stable_charges": null, "transition_levels": null}, "structure": {"cell": {"a": 9.622, "c": 11.714}, "sites": [["Na", "8c", 0, 0, 0.1747], ["Na", "8d", 0.2708, 0.25, 0.125], ["S", "16e", 0.0325, 0.2531, 0.2968], ["S", "16e", 0.1171, 0.6468, 0.6483]], "relaxed_in": "r²SCAN", "starting_structure": "a measured one from the Crystallography Open Database"}, "ground_state": {"method": "r²SCAN", "program": "our DFT code", "energy_above_hull_meV_per_atom": 0, "magnetic_order": "none"}, "notes_on_the_results": {"notes": ["Charges from +2 to −2 were calculated, in a supercell of 48 atoms whose images lie 9.6 Å apart. There, at one mean-value k-point, away from Γ, VASP relaxed 18 defect structures with PBEsol, and then, with r²SCAN, the best at each charge that the defect held. A relaxation stops, often at its first step in the second functional, once it is predicted to gain under 4 meV more in the first or 8 meV in the second, and that gain is counted. One that runs out of steps may have up to 50 meV left. The size correction (after Kumagai and Oba) uses a static permittivity of 8.0 to 8.7 by axis. Of two sites it is on the one that is lowest at a charge of 0, by 0.02 eV in PBEsol. Its other charges were started only there, and on another site its levels may differ.", "VASP then ran HSE06 on four of the defect's structures and on the perfect cell, with the atoms held. Those are the states that were stable in r²SCAN or might become so, and the hybrid hasn't tested any other charge. The valence-band top is the perfect cell's highest level, moved by r²SCAN's step from its k-point to the true top, and the gap of 3.1 eV is HSE06's by our DFT code.", "Its levels in HSE06 aren't settled, since the study in r²SCAN, with self-interaction taken out, traps a hole on it, and the hybrid binds it less than that study does, and by under 0.6 eV if at all, on a structure from that study.", "Counting from the valence-band top, the study from r²SCAN's energies, in the same gap, has (+1/0) at 0.41 eV; (0/−2) at 2.42 eV. That study's energy at a charge of +1 isn't plain r²SCAN's, whose self-interaction tends to spread a carrier. The trapped hole's energy is taken from its orbital, as calculated in the same structure without that carrier. Not all of that study's levels are settled.", "These further numbers aren't settled. By HSE06's own states, at +1, 0, −1 and −2, (+1/0) lies 0.04 eV above the valence-band top, and (0/−2) lies 0.60 eV below the conduction-band bottom."], "on_the_method": {"known_error": "This sort of defect wasn't checked systematically, but donors' levels deeper than 0.1 eV were 0.3 eV from measured ones on average, and anion vacancies' 0.5 eV."}}, "run_times": {"this_property": ["Our DFT code, r²SCAN single point (24 atoms, 16 k-points): 11 s on 4 vCPUs (Intel Xeon).", "Our DFT code, HSE06 single point with band energies (24 atoms, 16 k-points, bands at 5 k-points): 3.3 min on 16 vCPUs (Intel Xeon).", "Our DFT code, r²SCAN single point with band energies (24 atoms, 45 k-points, bands at 4 k-points): 13 s on 4 vCPUs (Intel Xeon).", "Our DFT code, r²SCAN DFPT Γ-point phonons, permittivity and Born charges with their ground state (24 atoms, 3×3×3 k-mesh, further k-points of its own for the field's response): 56 s on 16 vCPUs (Intel Xeon).", "pydefect, finite-size charge corrections, 33 runs: 2 to 5 s each on 4 vCPUs (Intel Xeon), summing to 90 s.", "Its runs, timed or not, include those on the perfect crystal, and the semilocal search for the defect's structures."]}}